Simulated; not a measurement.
{"pair": "Rh–Lu", "atomic_numbers": [45, 71], "series": ["Short-range repulsion between Rh and another atom", "Short-range repulsion between Lu and another atom"], "about": "The energy of two neutral atoms as they're pushed together, over that of the separate atoms in the same method. It sets how an ion scatters and slows in plasma etching, sputtering and implantation. Each value is that of the lowest electronic state found with the nuclei at rest. A real collision can be too fast to stay in that state, and can eject electrons, and in a solid the neighbours change the last few eV.", "method": "All-electron calculations in PySCF, spin-unrestricted, with scalar relativity (spin-free X2C), Gaussian nuclei, density fitting and no spin–orbit coupling. The basis is Dyall's uncontracted all-electron triple-zeta one, to which we added even-tempered diffuse functions, and d and f functions in its gaps. It has no counterpoise correction. Of the functionals, r²SCAN is the main one, and only ωB97M-V has a term for dispersion.", "search": "At each distance r²SCAN searched the spins and the numbers of filled σ, π, δ and φ orbitals, in the like double-zeta basis, with real orbitals and the symmetry C2v. It moved one electron at a time, tried the neighbouring distances' configurations and orbitals, and tried opposite spins on the two atoms. The other methods ranked up to twelve of its configurations within 2 eV of its lowest, in that basis. Its own lowest few and each of theirs were then run in the triple-zeta basis, where each method gives its lowest. They all start from r²SCAN's orbitals, so they can miss a state that it puts higher or lacks, as where Hartree–Fock would part the two spins further, or slide into another of the same symmetry. No solution's stability was tested, so one may be a saddle point, and too high. For each free atom, up to eight within 2 eV were run in every method. A d-block atom was also run from every high-spin filling of its s and d orbitals, and of their hybrids. Under about 100 eV, Hartree–Fock then made a like search of its own for the pair, and gives the lower of its two results. MP2 and CCSD(T) weren't run on that search's states.", "correlated_methods": "CCSD(T) is unrestricted MP2 in the triple-zeta basis, plus the difference between CCSD(T) and MP2 in the double-zeta one, without its highest empty orbitals. For the pair it's the lowest over the configurations that are lowest in r²SCAN, ωB97M-V or MP2. A run with an amplitude over 0.6 has broken down, and isn't counted, for the pair or for an atom. CCSD(T) also needs the same Hartree–Fock determinant in both bases. So under 100 eV it isn't given where a jump in the difference between their MP2 correlation energies suggests otherwise, as at about 0.2% of points. MP2 and CCSD(T) correlate the outer 32 of the 116 electrons, and are given only at distances where a gap still lies between those and the rest. In MP2 tests of four heavy pairs that freeze shallow shells, that raised the repulsion by up to 4% at 20 to 110 eV, and by up to 16% at a few eV.", "formulas": "ZBL, Kr–C and Molière aren't calculations of this pair. They're the general screened Coulomb formulas that simulators of sputtering and implantation use, with the last two on Firsov's screening length, as in SDTrimSP's manual (Mutzke et al., report IPP 2019-02).", "numerical_checks": "A sample of 89 pairs was searched again, about twice as widely. Atoms with open d shells are the hardest to search, and there is one such atom in 39 of those pairs, and two in 14. Of the sample's 1845 distances, the second search was over 0.05 eV lower at 5 (at worst by 0.08 eV, for Mg–La at 2.2 Å, or 4% of its energy of 2.11 eV), and the first at 4 (at worst by 0.12 eV, for Br–Zr at 2 Å, or 7.1% of its energy of -1.67 eV). At 24 test geometries of 12 pairs, a much finer grid, exact integrals on the same density, and dropping fewer nearly dependent functions each moved r²SCAN's repulsion by at most 0.004 eV, and at most 0.7%.", "lab_check": "This sort of pair hasn't been checked against measurements, which we have only for pairs of noble gases. Pairs of noble gases missed our check against 26 curves of 14 pairs, which were fitted to the scattering of fast beams between 1954 and 1974, and mostly come from one review (Leonas, Sov. Phys. Usp. 15, 266 (1973)). At the middles of those curves, from 0.4 to 78 eV, r²SCAN's closest approach is off by a mean 5.4% (the mark was 5%, the signed mean is +3.7% and the worst 13%), CCSD(T)'s by 5.4% and the ZBL formula's by 9.7%. In its changes between pairs, of a mean 0.61 Å, r²SCAN is off by 21% (the mark was a third), with the right sign in 219 of the 222 over 0.1 Å.", "doubts": ["Some of these results are doubtful; see the notes after them."], "free_atoms_in_r²SCAN": {"Rh": {"spin": 3, "highest_filled_level_eV": -4.94, "spin_in_other_methods": {"LDA": 1}}, "Lu": {"spin": 1, "highest_filled_level_eV": -2.62}}, "energies_eV": [{"distance_Å": 0.35, "r²SCAN": 10621.8, "LDA": 10599.5, "PBE0": 10616.4, "ωB97M-V": 10621.8, "Hartree–Fock": 10628.0, "ZBL": 11639.3, "Kr–C": 10441.2, "Molière": 11975.8}, {"distance_Å": 0.4, "r²SCAN": 7252.2, "LDA": 7234.1, "PBE0": 7247.8, "ωB97M-V": 7252.7, "Hartree–Fock": 7255.7, "ZBL": 7993.4, "Kr–C": 7099.4, "Molière": 8518.8}, {"distance_Å": 0.45, "r²SCAN": 5054.2, "LDA": 5039.7, "PBE0": 5050.8, "ωB97M-V": 5054.4, "Hartree–Fock": 5056.1, "ZBL": 5645.7, "Kr–C": 4959.1, "Molière": 6186.2}, {"distance_Å": 0.5, "r²SCAN": 3538.6, "LDA": 3527.6, "PBE0": 3536.1, "ωB97M-V": 3539.0, "Hartree–Fock": 3537.8, "MP2": 3543.1, "CCSD(T)": 3542.0, "ZBL": 4079.1, "Kr–C": 3542.2, "Molière": 4561.1}, {"distance_Å": 0.6, "r²SCAN": 1861.0, "LDA": 1853.5, "PBE0": 1860.1, "ωB97M-V": 1862.2, "Hartree–Fock": 1862.0, "ZBL": 2244.5, "Kr–C": 1905.3, "Molière": 2561.1}, {"distance_Å": 0.7, "r²SCAN": 1050.9, "LDA": 1045.0, "PBE0": 1050.5, "ωB97M-V": 1052.3, "Hartree–Fock": 1053.3, "ZBL": 1302.0, "Kr–C": 1080.8, "Molière": 1482.2}, {"distance_Å": 0.8, "r²SCAN": 607.5, "LDA": 602.5, "PBE0": 607.4, "ωB97M-V": 608.8, "Hartree–Fock": 611.3, "ZBL": 785.6, "Kr–C": 636.8, "Molière": 876.3}, {"distance_Å": 0.9, "r²SCAN": 353.8, "LDA": 349.8, "PBE0": 354.1, "ωB97M-V": 355.2, "Hartree–Fock": 358.5, "MP2": 352.3, "CCSD(T)": 354.7, "ZBL": 489.1, "Kr–C": 385.6, "Molière": 526.4}, {"distance_Å": 1.0, "r²SCAN": 208.6, "LDA": 205.3, "PBE0": 209.1, "ωB97M-V": 210.0, "Hartree–Fock": 213.6, "MP2": 206.6, "CCSD(T)": 209.3, "ZBL": 312.7, "Kr–C": 238.2, "Molière": 320.2}, {"distance_Å": 1.1, "r²SCAN": 124.2, "LDA": 121.3, "PBE0": 124.8, "ωB97M-V": 125.5, "Hartree–Fock": 129.4, "MP2": 122.2, "CCSD(T)": 124.8, "ZBL": 204.6, "Kr–C": 149.4, "Molière": 196.7}, {"distance_Å": 1.2, "r²SCAN": 73.8, "LDA": 71.13, "PBE0": 74.44, "ωB97M-V": 75.08, "Hartree–Fock": 79.01, "MP2": 71.9, "CCSD(T)": 74.37, "ZBL": 136.7, "Kr–C": 94.72, "Molière": 121.9}, {"distance_Å": 1.3, "r²SCAN": 42.95, "LDA": 40.39, "PBE0": 43.59, "ωB97M-V": 44.18, "Hartree–Fock": 48.13, "MP2": 41.2, "CCSD(T)": 43.49, "ZBL": 93.05, "Kr–C": 60.61, "Molière": 76.03}, {"distance_Å": 1.4, "r²SCAN": 23.81, "LDA": 21.33, "PBE0": 24.42, "ωB97M-V": 24.99, "Hartree–Fock": 28.96, "MP2": 22.19, "CCSD(T)": 24.3, "ZBL": 64.44, "Kr–C": 39.07, "Molière": 47.71}, {"distance_Å": 1.5, "r²SCAN": 11.91, "LDA": 9.501, "PBE0": 12.5, "ωB97M-V": 13.04, "Hartree–Fock": 17.09, "MP2": 10.4, "CCSD(T)": 12.36, "ZBL": 45.32, "Kr–C": 25.33, "Molière": 30.1}, {"distance_Å": 1.6, "r²SCAN": 4.572, "LDA": 2.246, "PBE0": 5.156, "ωB97M-V": 5.652, "Hartree–Fock": 9.863, "MP2": 3.117, "CCSD(T)": 4.966, "ZBL": 32.33, "Kr–C": 16.5, "Molière": 19.07}, {"distance_Å": 1.8, "r²SCAN": -2.463, "LDA": -4.625, "PBE0": -1.901, "ωB97M-V": -1.525, "Hartree–Fock": 2.971, "MP2": -4.132, "CCSD(T)": -2.274, "ZBL": 17.04, "Kr–C": 7.091, "Molière": 7.743}, {"distance_Å": 2.0, "r²SCAN": -4.597, "LDA": -6.634, "PBE0": -4.085, "ωB97M-V": -3.838, "Hartree–Fock": 0.59, "MP2": -6.038, "CCSD(T)": -4.517, "ZBL": 9.34, "Kr–C": 3.086, "Molière": 3.183}], "closest_approach": {"about": "The turning point of a head-on collision with that energy in the centre-of-mass frame, by interpolating each method's energies.", "values": [{"energy_eV": 1, "distance_Å": {"r²SCAN": 1.675, "LDA": 1.624, "PBE0": 1.69, "ωB97M-V": 1.703, "Hartree–Fock": 1.941, "MP2": 1.64, "CCSD(T)": 1.683, "ZBL": 2.822, "Kr–C": 2.275, "Molière": 2.264}, "formulas'_errors_in_%_of_r²SCAN's_distance": {"ZBL": 68.4, "Kr–C": 35.8, "Molière": 35.2}, "of_the_methods_but_Hartree–Fock": {"spread_in_%_of_r²SCAN's_distance": 4.7, "against_ZBL": "all stop the atoms closer together"}}, {"energy_eV": 3, "distance_Å": {"r²SCAN": 1.63, "LDA": 1.586, "PBE0": 1.642, "ωB97M-V": 1.652, "Hartree–Fock": 1.799, "MP2": 1.602, "CCSD(T)": 1.637, "ZBL": 2.405, "Kr–C": 2.007, "Molière": 2.013}, "formulas'_errors_in_%_of_r²SCAN's_distance": {"ZBL": 47.5, "Kr–C": 23.1, "Molière": 23.5}, "of_the_methods_but_Hartree–Fock": {"spread_in_%_of_r²SCAN's_distance": 4.0, "against_ZBL": "all stop the atoms closer together"}}, {"energy_eV": 10, "distance_Å": {"r²SCAN": 1.522, "LDA": 1.495, "PBE0": 1.529, "ωB97M-V": 1.535, "Hartree–Fock": 1.598, "MP2": 1.504, "CCSD(T)": 1.527, "ZBL": 1.977, "Kr–C": 1.718, "Molière": 1.743}, "formulas'_errors_in_%_of_r²SCAN's_distance": {"ZBL": 29.9, "Kr–C": 12.9, "Molière": 14.5}, "of_the_methods_but_Hartree–Fock": {"spread_in_%_of_r²SCAN's_distance": 2.7, "against_ZBL": "all stop the atoms closer together"}}, {"energy_eV": 30, "distance_Å": {"r²SCAN": 1.362, "LDA": 1.349, "PBE0": 1.366, "ωB97M-V": 1.369, "Hartree–Fock": 1.393, "MP2": 1.353, "CCSD(T)": 1.365, "ZBL": 1.623, "Kr–C": 1.461, "Molière": 1.501}, "formulas'_errors_in_%_of_r²SCAN's_distance": {"ZBL": 19.1, "Kr–C": 7.2, "Molière": 10.2}, "of_the_methods_but_Hartree–Fock": {"spread_in_%_of_r²SCAN's_distance": 1.5, "against_ZBL": "all stop the atoms closer together"}}, {"energy_eV": 100, "distance_Å": {"r²SCAN": 1.142, "LDA": 1.137, "PBE0": 1.143, "ωB97M-V": 1.144, "Hartree–Fock": 1.152, "MP2": 1.138, "CCSD(T)": 1.143, "ZBL": 1.281, "Kr–C": 1.188, "Molière": 1.242}, "formulas'_errors_in_%_of_r²SCAN's_distance": {"ZBL": 12.2, "Kr–C": 4.0, "Molière": 8.7}, "of_the_methods_but_Hartree–Fock": {"spread_in_%_of_r²SCAN's_distance": 0.7, "against_ZBL": "all stop the atoms closer together"}}, {"energy_eV": 300, "distance_Å": {"r²SCAN": 0.931, "LDA": 0.929, "PBE0": 0.931, "ωB97M-V": 0.932, "Hartree–Fock": 0.934, "MP2": 0.931, "CCSD(T)": 0.932, "ZBL": 1.01, "Kr–C": 0.952, "Molière": 1.013}, "formulas'_errors_in_%_of_r²SCAN's_distance": {"ZBL": 8.4, "Kr–C": 2.2, "Molière": 8.8}, "of_the_methods_but_Hartree–Fock": {"spread_in_%_of_r²SCAN's_distance": 0.4, "against_ZBL": "all stop the atoms closer together"}}, {"energy_eV": 1000, "distance_Å": {"r²SCAN": 0.709, "LDA": 0.708, "PBE0": 0.709, "ωB97M-V": 0.709, "Hartree–Fock": 0.709, "ZBL": 0.751, "Kr–C": 0.714, "Molière": 0.775}, "formulas'_errors_in_%_of_r²SCAN's_distance": {"ZBL": 6.0, "Kr–C": 0.8, "Molière": 9.3}, "of_the_methods_but_Hartree–Fock": {"spread_in_%_of_r²SCAN's_distance": 0.2, "against_ZBL": "all stop the atoms closer together"}}, {"energy_eV": 3000, "distance_Å": {"r²SCAN": 0.524, "LDA": 0.524, "PBE0": 0.524, "ωB97M-V": 0.524, "Hartree–Fock": 0.524, "ZBL": 0.55, "Kr–C": 0.526, "Molière": 0.572}, "formulas'_errors_in_%_of_r²SCAN's_distance": {"ZBL": 4.9, "Kr–C": 0.3, "Molière": 9.1}, "of_the_methods_but_Hartree–Fock": {"spread_in_%_of_r²SCAN's_distance": 0.1, "against_ZBL": "all stop the atoms closer together"}}]}, "momentum_transfer_cross_section": {"about": "The classical scattering integral of 1 − cos θ over the impact area, at that energy in the centre-of-mass frame, by our own quadrature. A calculated curve counts only where it's positive, so the pair's attraction is left out. The nuclear stopping is the energy that the moving atom loses to one at rest, integrated over the impact area, and so is that area times half its loss in a head-on collision. It's for the elements' mean masses, and leaves out electronic stopping.", "values": [{"energy_eV": 100, "area_Å²": {"r²SCAN": 4.63, "LDA": 4.58, "PBE0": 4.64, "ωB97M-V": 4.65, "MP2": 4.59, "CCSD(T)": 4.64, "ZBL": 5.92, "Kr–C": 5.02, "Molière": 5.41}, "formulas'_errors_in_%_of_r²SCAN's_area": {"ZBL": 28.1, "Kr–C": 8.5, "Molière": 17.0}, "nuclear_stopping": {"Rh on Lu": {"energy_in_the_laboratory_eV": 159, "eV_Å²": {"r²SCAN": 343.0, "ZBL": 439.0}}, "Lu on Rh": {"energy_in_the_laboratory_eV": 270, "eV_Å²": {"r²SCAN": 583.0, "ZBL": 746.0}}}}, {"energy_eV": 300, "area_Å²": {"r²SCAN": 3.15, "LDA": 3.13, "PBE0": 3.15, "ωB97M-V": 3.15, "MP2": 3.14, "CCSD(T)": 3.15, "ZBL": 3.75, "Kr–C": 3.3, "Molière": 3.69}, "formulas'_errors_in_%_of_r²SCAN's_area": {"ZBL": 19.1, "Kr–C": 5.0, "Molière": 17.4}, "nuclear_stopping": {"Rh on Lu": {"energy_in_the_laboratory_eV": 476, "eV_Å²": {"r²SCAN": 699.0, "ZBL": 832.0}}, "Lu on Rh": {"energy_in_the_laboratory_eV": 810, "eV_Å²": {"r²SCAN": 1190.0, "ZBL": 1420.0}}}}, {"energy_eV": 1000, "area_Å²": {"r²SCAN": 1.89, "LDA": 1.88, "PBE0": 1.89, "ωB97M-V": 1.89, "ZBL": 2.14, "Kr–C": 1.93, "Molière": 2.24}, "formulas'_errors_in_%_of_r²SCAN's_area": {"ZBL": 13.1, "Kr–C": 1.9, "Molière": 18.5}, "nuclear_stopping": {"Rh on Lu": {"energy_in_the_laboratory_eV": 1588, "eV_Å²": {"r²SCAN": 1400.0, "ZBL": 1580.0}}, "Lu on Rh": {"energy_in_the_laboratory_eV": 2700, "eV_Å²": {"r²SCAN": 2380.0, "ZBL": 2690.0}}}}, {"energy_eV": 3000, "area_Å²": {"r²SCAN": 1.07, "LDA": 1.07, "PBE0": 1.07, "ωB97M-V": 1.07, "ZBL": 1.19, "Kr–C": 1.08, "Molière": 1.28}, "formulas'_errors_in_%_of_r²SCAN's_area": {"ZBL": 10.8, "Kr–C": 0.9, "Molière": 19.7}, "nuclear_stopping": {"Rh on Lu": {"energy_in_the_laboratory_eV": 4764, "eV_Å²": {"r²SCAN": 2380.0, "ZBL": 2640.0}}, "Lu on Rh": {"energy_in_the_laboratory_eV": 8101, "eV_Å²": {"r²SCAN": 4050.0, "ZBL": 4490.0}}}}]}, "electronic_states": {"about": "In r²SCAN. The screening is the energy as a share of the bare nuclei's repulsion. The spin is the excess of electrons with one spin over those with the other, or 2S. Where S² is well over S(S + 1), the determinant mixes several spin states, and its spin needn't be the true ground state's. Other methods' spins are given where their lowest configuration's differs. A dipole is positive if the second atom's end is. The next configuration's energy is over the lowest's, and is given only where one that was run lies within 1 eV. It has to differ in its numbers of σ, π, δ or φ electrons, or of doubly filled orbitals.", "values": [{"distance_Å": 0.35, "screening": 0.0808, "electrons": "40 σ, 48 π, 24 δ, 4 φ", "spin": 0, "S²": 0.0, "highest_filled_level_eV": -5.19, "dipole_D": -0.38, "starts_tried": 12}, {"distance_Å": 0.4, "screening": 0.0631, "electrons": "41 σ, 48 π, 23 δ, 4 φ", "spin": 2, "S²": 2.01, "highest_filled_level_eV": -2.57, "dipole_D": 2.27, "next_configuration_eV": 0.85, "starts_tried": 21}, {"distance_Å": 0.45, "screening": 0.0494, "electrons": "43 σ, 48 π, 21 δ, 4 φ", "spin": 2, "S²": 2.01, "highest_filled_level_eV": -3.42, "dipole_D": -1.99, "next_configuration_eV": 0.54, "starts_tried": 21}, {"distance_Å": 0.5, "screening": 0.0385, "electrons": "42 σ, 50 π, 20 δ, 4 φ", "spin": 2, "S²": 2.01, "highest_filled_level_eV": -2.96, "dipole_D": -0.23, "next_configuration_eV": 0.21, "starts_tried": 21}, {"distance_Å": 0.6, "screening": 0.0243, "electrons": "42 σ, 50 π, 20 δ, 4 φ", "spin": 2, "S²": 2.0, "highest_filled_level_eV": -2.68, "dipole_D": 1.56, "next_configuration_eV": 0.35, "starts_tried": 18}, {"distance_Å": 0.7, "screening": 0.016, "electrons": "43 σ, 49 π, 20 δ, 4 φ", "spin": 2, "S²": 2.0, "highest_filled_level_eV": -2.76, "dipole_D": 4.21, "next_configuration_eV": 0.1, "starts_tried": 17}, {"distance_Å": 0.8, "screening": 0.0106, "electrons": "43 σ, 49 π, 20 δ, 4 φ", "spin": 2, "S²": 2.0, "highest_filled_level_eV": -2.64, "dipole_D": 3.37, "spin_in_other_methods": {"LDA": 0, "PBE0": 0, "ωB97M-V": 0, "Hartree–Fock": 0}, "next_configuration_eV": 0.04, "starts_tried": 17}, {"distance_Å": 0.9, "screening": 0.00692, "electrons": "44 σ, 48 π, 20 δ, 4 φ", "spin": 0, "S²": 0.28, "highest_filled_level_eV": -3.11, "dipole_D": 2.05, "next_configuration_eV": 0.14, "starts_tried": 15}, {"distance_Å": 1.0, "screening": 0.00453, "electrons": "44 σ, 48 π, 20 δ, 4 φ", "spin": 0, "S²": 0.19, "highest_filled_level_eV": -3.14, "dipole_D": 2.44, "next_configuration_eV": 0.27, "starts_tried": 15}, {"distance_Å": 1.1, "screening": 0.00297, "electrons": "44 σ, 48 π, 20 δ, 4 φ", "spin": 0, "S²": 0.23, "highest_filled_level_eV": -3.18, "dipole_D": 2.2, "next_configuration_eV": 0.4, "starts_tried": 12}, {"distance_Å": 1.2, "screening": 0.00192, "electrons": "44 σ, 48 π, 20 δ, 4 φ", "spin": 0, "S²": 0.3, "highest_filled_level_eV": -3.26, "dipole_D": 1.72, "next_configuration_eV": 0.49, "starts_tried": 12}, {"distance_Å": 1.3, "screening": 0.00121, "electrons": "44 σ, 48 π, 20 δ, 4 φ", "spin": 0, "S²": 0.34, "highest_filled_level_eV": -3.38, "dipole_D": 1.36, "next_configuration_eV": 0.52, "starts_tried": 12}, {"distance_Å": 1.4, "screening": 0.000725, "electrons": "44 σ, 48 π, 20 δ, 4 φ", "spin": 0, "S²": 0.33, "highest_filled_level_eV": -3.54, "dipole_D": 1.19, "next_configuration_eV": 0.6, "starts_tried": 12}, {"distance_Å": 1.5, "screening": 0.000388, "electrons": "44 σ, 48 π, 20 δ, 4 φ", "spin": 0, "S²": 0.23, "highest_filled_level_eV": -3.71, "dipole_D": 1.17, "next_configuration_eV": 0.75, "starts_tried": 12}, {"distance_Å": 1.6, "screening": 0.000159, "electrons": "44 σ, 48 π, 20 δ, 4 φ", "spin": 0, "S²": 0.07, "highest_filled_level_eV": -3.87, "dipole_D": 1.07, "next_configuration_eV": 0.94, "starts_tried": 12}, {"distance_Å": 1.8, "screening": -9.64e-05, "electrons": "44 σ, 48 π, 20 δ, 4 φ", "spin": 0, "S²": 0.0, "highest_filled_level_eV": -4.25, "dipole_D": 1.01, "starts_tried": 12}, {"distance_Å": 2.0, "screening": -0.0002, "electrons": "44 σ, 48 π, 20 δ, 4 φ", "spin": 0, "S²": 0.0, "highest_filled_level_eV": -4.48, "dipole_D": 1.4, "starts_tried": 14}]}, "convergence_with_the_basis": [{"distance_Å": 0.5, "r²SCAN_eV": {"double_zeta": 3572.8, "triple_zeta": 3538.6, "quadruple_zeta": 3531.0}, "triple_over_quadruple_in_%": 0.2}, {"distance_Å": 0.9, "r²SCAN_eV": {"double_zeta": 360.0, "triple_zeta": 353.8, "quadruple_zeta": 351.8}, "triple_over_quadruple_in_%": 0.6}, {"distance_Å": 1.4, "r²SCAN_eV": {"double_zeta": 24.07, "triple_zeta": 23.81, "quadruple_zeta": 23.59}, "triple_over_quadruple_in_%": 0.9}, {"distance_Å": 1.6, "r²SCAN_eV": {"double_zeta": 4.614, "triple_zeta": 4.572, "quadruple_zeta": 4.51}, "triple_over_quadruple_in_%": 1.4}], "against_VASP": {"about": "How close VASP's PAW files can come. These are other runs than those above: r²SCAN without spin and with Fermi smearing of 0.3 eV, for the pair and its atoms, so that both codes treat spin and occupations alike. The values are free energies. VASP had its PBE-made files, a cubic box of 11 Å and the stated cutoff. Its error is against PySCF with all electrons, and includes those of its frozen cores, its overlapping spheres, its cutoff and its box, and that of PySCF's basis. The box's reached 3.5% in tests with Cs, at 3 eV. VASP's error is given as a percentage only where the all-electron repulsion is over 3 eV. A null is a run that didn't converge or finish, as VASP's may not where its spheres overlap far.", "values": [{"distance_Å": 1.1, "all_electrons_eV": 124.0, "VASP_eV": {"Rh and Lu_3 at 400 eV": 47.33, "Rh_pv and Lu at 400 eV": 164.7, "Rh_sv_GW and Lu at 900 eV": 223.2}, "error_in_%": {"Rh and Lu_3 at 400 eV": -61.8, "Rh_pv and Lu at 400 eV": 32.8, "Rh_sv_GW and Lu at 900 eV": 80.1}}, {"distance_Å": 1.2, "all_electrons_eV": 73.63, "VASP_eV": {"Rh and Lu_3 at 400 eV": 27.3, "Rh_pv and Lu at 400 eV": 101.3, "Rh_sv_GW and Lu at 900 eV": 134.1}, "error_in_%": {"Rh and Lu_3 at 400 eV": -62.9, "Rh_pv and Lu at 400 eV": 37.6, "Rh_sv_GW and Lu at 900 eV": 82.1}}, {"distance_Å": 1.3, "all_electrons_eV": 42.83, "VASP_eV": {"Rh and Lu_3 at 400 eV": 15.81, "Rh_pv and Lu at 400 eV": 60.25, "Rh_sv_GW and Lu at 900 eV": 76.52}, "error_in_%": {"Rh and Lu_3 at 400 eV": -63.1, "Rh_pv and Lu at 400 eV": 40.7, "Rh_sv_GW and Lu at 900 eV": 78.7}}, {"distance_Å": 1.4, "all_electrons_eV": 23.72, "VASP_eV": {"Rh and Lu_3 at 400 eV": 8.695, "Rh_pv and Lu at 400 eV": 33.97, "Rh_sv_GW and Lu at 900 eV": 40.95}, "error_in_%": {"Rh and Lu_3 at 400 eV": -63.3, "Rh_pv and Lu at 400 eV": 43.2, "Rh_sv_GW and Lu at 900 eV": 72.6}}, {"distance_Å": 1.5, "all_electrons_eV": 11.84, "VASP_eV": {"Rh and Lu_3 at 400 eV": 3.864, "Rh_pv and Lu at 400 eV": 17.83, "Rh_sv_GW and Lu at 900 eV": 20.03}, "error_in_%": {"Rh and Lu_3 at 400 eV": -67.4, "Rh_pv and Lu at 400 eV": 50.6, "Rh_sv_GW and Lu at 900 eV": 69.2}}, {"distance_Å": 1.6, "all_electrons_eV": 4.521, "VASP_eV": {"Rh and Lu_3 at 400 eV": 0.523, "Rh_pv and Lu at 400 eV": 8.083, "Rh_sv_GW and Lu at 900 eV": 8.278}, "error_in_%": {"Rh and Lu_3 at 400 eV": -88.4, "Rh_pv and Lu at 400 eV": 78.8, "Rh_sv_GW and Lu at 900 eV": 83.1}}, {"distance_Å": 1.8, "all_electrons_eV": -2.486, "VASP_eV": {"Rh and Lu_3 at 400 eV": -3.271, "Rh_pv and Lu at 400 eV": -1.232, "Rh_sv_GW and Lu at 900 eV": -1.659}}, {"distance_Å": 2.0, "all_electrons_eV": -4.626, "VASP_eV": {"Rh and Lu_3 at 400 eV": -4.813, "Rh_pv and Lu at 400 eV": -4.255, "Rh_sv_GW and Lu at 900 eV": -4.402}}, {"distance_Å": 2.2, "all_electrons_eV": -4.879, "VASP_eV": {"Rh and Lu_3 at 400 eV": -5.01, "Rh_pv and Lu at 400 eV": -4.767, "Rh_sv_GW and Lu at 900 eV": -4.794}}, {"distance_Å": 2.4, "all_electrons_eV": -4.436, "VASP_eV": {"Rh and Lu_3 at 400 eV": -4.511, "Rh_pv and Lu at 400 eV": -4.384, "Rh_sv_GW and Lu at 900 eV": -4.388}}]}, "notes_on_the_results": {"doubts": ["At 0.9, 1, 1.1, 1.2, 1.3, 1.4, 1.5, 1.6 Å a coupled-cluster amplitude is over 0.25, so one determinant describes the pair poorly, and MP2 and CCSD(T) are less sure there.", "At 1.5, 1.6, 1.8, 2 Å MP2 is over 1.5 eV and over 10% from CCSD(T), so its second order isn't enough there."]}, "run_times": ["a free atom's levels in PySCF, in r²SCAN and then Hartree–Fock, to choose its frozen core, 2 runs (1 atoms): 18 to 23 s each on 16 vCPUs (AMD EPYC).", "all-electron runs of a free atom in PySCF: a search of its configurations in r²SCAN, and then LDA, PBE0, ωB97M-V, Hartree–Fock, MP2 and CCSD(T), 2 runs (1 atoms): 109 to 147 s each on 16 vCPUs (AMD EPYC).", "all-electron runs of the pair at each distance in PySCF: a search of its configurations in r²SCAN, and then LDA, PBE0, ωB97M-V, Hartree–Fock, MP2 and CCSD(T) (2 atoms): 14,128 s on 32 vCPUs (Intel Xeon).", "a search of the pair's configurations, in all-electron Hartree–Fock in PySCF (2 atoms): 5,446 s on 32 vCPUs (Intel Xeon).", "all-electron runs of a free atom in PySCF, from each high-spin filling of its s and d orbitals: r²SCAN, LDA, PBE0, ωB97M-V, Hartree–Fock, MP2 and CCSD(T), 2 runs (1 atoms): 212 to 289 s each on 16 vCPUs (Intel Xeon).", "all-electron r²SCAN single points without spin in PySCF, of the pair and its atoms (2 atoms): 445 s on 16 vCPUs (AMD EPYC)."]}